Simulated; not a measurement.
{"formula": "C12H18MoS6", "space_group": "P-1", "property": "spin–orbit splittings at the band edges", "method": {"name": "r²SCAN with spin–orbit coupling", "program": "dft", "known_error": "In our tests on 11 semiconductors with no atom heavier than tellurium, r²SCAN's split-off energies were typically 5% under the measured ones (in Carrier and Wei, arXiv:cond-mat/0403409), while its gaps are usually too narrow, and its spin splittings have had only one test against measurement (Sakano et al., arXiv:1205.3005)."}, "notes": ["The bands, and so the gap, were made self-consistent with spin–orbit coupling, with no atom moved.", "The crystal has an inversion, which with time reversal keeps every level twofold, so no band's spins are split.", "Coordinates of k are in the reciprocal axes of the conventional cell."], "caution": "The crystal's structure or ground state is in some doubt; see the notes after the results.", "values": {"r²SCAN_gap_without_the_coupling_eV": 1.16, "r²SCAN_gap_with_the_coupling_eV": 1.16, "valence_top_at": "near k = (0.46, 0.08, 0.54)", "conduction_bottom_at": "Γ", "valence_spin_splitting_meV": 0, "valence_spin_splitting_coefficient_α_eV_Å": 0, "conduction_spin_splitting_meV": 0, "conduction_spin_splitting_coefficient_α_eV_Å": 0}, "structure": {"cell": {"a": 6.993, "b": 8.846, "c": 14.493, "alpha": 82.43, "beta": 83.09, "gamma": 71.64}, "sites": [["Mo", "2i", 0.2321, 0.0361, 0.2527], ["C", "2i", 0.0374, 0.7913, 0.5625], ["C", "2i", 0.124, 0.5331, 0.2472], ["C", "2i", 0.1565, 0.1944, 0.4557], ["C", "2i", 0.1427, 0.3233, 0.9533], ["C", "2i", 0.1974, 0.258, 0.5396], ["C", "2i", 0.2121, 0.6669, 0.2475], ["C", "2i", 0.2179, 0.714, 0.4994], ["C", "2i", 0.2181, 0.248, 0.046], ["C", "2i", 0.4091, 0.6394, 0.2667], ["C", "2i", 0.4277, 0.7476, 1.0086], ["C", "2i", 0.4171, 0.2155, 0.0637], ["C", "2i", 0.451, 0.5258, 0.7132], ["H", "2i", -0.022, 0.362, 0.9568], ["H", "2i", 0.0355, 0.4215, 0.7654], ["H", "2i", 0.1389, 0.4578, 0.3139], ["H", "2i", 0.0983, 0.3801, 0.5467], ["H", "2i", 0.1681, 0.1845, 0.6035], ["H", "2i", 0.1951, 0.4268, 0.9278], ["H", "2i", 0.2042, 0.4541, 0.1936], ["H", "2i", 0.1906, 0.7549, 0.4263], ["H", "2i", 0.2539, 0.5834, 0.5076], ["H", "2i", 0.1987, 0.2373, 0.901], ["H", "2i", 0.2861, 0.7651, 0.9783], ["H", "2i", 0.3081, 0.5236, 0.6917], ["H", "2i", 0.3498, 0.744, 0.5146], ["H", "2i", 0.354, 0.2568, 0.537], ["H", "2i", 0.3965, 0.8264, 0.0645], ["H", "2i", 0.4178, 0.593, 0.7745], ["H", "2i", 0.4807, 0.6247, 0.0417], ["H", "2i", 0.4814, 0.4046, 0.3417], ["S", "2i", 0.0476, 0.2034, 0.132], ["S", "2i", 0.0654, 0.8581, 0.2172], ["S", "2i", 0.0768, 0.8759, 0.6551], ["S", "2i", 0.3578, 0.0876, 0.387], ["S", "2i", 0.4925, 0.1341, 0.1723], ["S", "2i", 0.5047, 0.7963, 0.2616]], "relaxed_in": "r²SCAN+rVV10", "starting_structure": "a measured one from the Crystallography Open Database"}, "ground_state": {"method": "r²SCAN+rVV10", "program": "dft", "energy_above_hull_meV_per_atom": 113, "magnetic_order": "none"}, "notes_on_the_results": {"notes": ["Without the coupling, neither edge is a threefold level that lies clear of the other bands, so no split-off energy is given.", "The remaining notes are on the crystal's structure and ground state.", "In our tests on crystals of molecules, so narrow a gap in r²SCAN+rVV10 was typically 25 to 40% narrower than HSE06's."]}, "run_times": {"this_property": ["r²SCAN single point, 2 runs (74 atoms): 8 s (18 k-points) and 46 s (60 k-points) on 16 vCPUs.", "r²SCAN single point with band energies, 2 runs (74 atoms, 18 k-points): 17 s (bands at 36 k-points) and 22 s (bands at 55 k-points) on 16 vCPUs (AMD EPYC).", "r²SCAN+SOC single point with band energies (74 atoms, 18 k-points, with a search for the band edges over many further k-points): 63 s on 16 vCPUs (Intel Xeon).", "Together these used 42 vCPU-minutes."]}}